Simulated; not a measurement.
{"formula": "AgAuAl2O4", "space_group": "P-6m2", "property": "Seebeck coefficient against doping and temperature", "of": {"carriers": "holes"}, "method": {"name": "Boltzmann equation at a constant relaxation time, on HSE06's bands with spin–orbit coupling, as our own script fitted them to its levels and r²SCAN's", "program": "The DFT code and BoltzTraP2 26.3.1", "known_error": "In our tests on 16 doped crystals with gaps under 1 eV in r²SCAN, it missed 66 measured coefficients by 20 μV/K in the median, and nine in ten by under 70. Our checks add no k-points between the lines that a note describes, so a value can occasionally be off by several times what they show, above all where many bands cross near an edge, as in a supercell."}, "notes": ["Each mass is that of one parabolic band with as many holes and the same conductivity or Seebeck coefficient.", "While one sign of carrier conducts, the coefficient depends on how the relaxation time changes with energy, and not on its length. The second set of values has scattering in proportion to the density of states, which in doped crystals missed measurements by more, nearly always falling short, and sometimes had the wrong sign.", "The highest power factor is sought among the dopings of 10¹⁷ to 10²¹ per cm³ that give the coefficient the carriers' own sign, and leave the Fermi level within 0.5 eV of the gap.", "Doping only moves the Fermi level in the static crystal's bands, which is crude at 10²¹ per cm³. Phonon drag and polarons are left out, and whether the crystal can be so doped or so heated isn't calculated.", "The remaining notes are on the crystal's structure and ground state.", "r²SCAN puts Cu's and Ag's filled d levels too high, so such a compound's gap is typically 0.8 to 1.5 eV too narrow, and can close."], "caution": "Some of these results are doubtful; see the notes after them.", "values": {"net_doping_per_cm3": [1e+18, 1e+19, 1e+20, 1e+21], "seebeck_coefficient_microvolt_per_K": {"300 K": [618, 420, 227, 65], "600 K": [698, 500, 303, 122], "900 K": [742, 547, 349, 161]}, "seebeck_coefficient_with_scattering_by_density_of_states_microvolt_per_K": {"300 K": [569, 372, 184, 33], "600 K": [657, 458, 263, 91], "900 K": [701, 524, 328, 158]}, "seebeck_coefficient_by_axis_microvolt_per_K": {"a": {"300 K": [619, 421, 228, 65], "600 K": [698, 500, 304, 122], "900 K": [744, 547, 350, 162]}, "c": {"300 K": [540, 342, 146, null], "600 K": [null, null, null, null], "900 K": [null, null, null, null]}}, "conductivity_over_relaxation_time_1e18_per_ohm_m_s": {"300 K": [0.053, 0.52, 5.1, 39], "600 K": [0.041, 0.41, 4.1, 33], "900 K": [0.034, 0.34, 3.3, 29]}, "conductivity_over_relaxation_time_by_axis_1e18_per_ohm_m_s": {"a": {"300 K": [0.078, 0.77, 7.5, 58], "600 K": [0.062, 0.62, 6.0, 50], "900 K": [0.051, 0.51, 5.0, 43]}, "c": {"300 K": [0.0025, 0.025, 0.2, null], "600 K": [null, null, null, null], "900 K": [null, null, null, null]}}, "undoped_seebeck_coefficient_microvolt_per_K": {"900 K": -9}, "undoped_seebeck_coefficient_with_scattering_by_density_of_states_microvolt_per_K": {"900 K": -608}, "undoped_seebeck_coefficient_by_axis_microvolt_per_K": {"a": {"900 K": 505}, "c": {"900 K": -872}}, "undoped_conductivity_over_relaxation_time_1e18_per_ohm_m_s": {"900 K": 0.0029}, "undoped_conductivity_over_relaxation_time_by_axis_1e18_per_ohm_m_s": {"a": {"900 K": 0.0027}, "c": {"900 K": 0.0033}}, "undoped_carriers_of_each_sign_per_cm3": {"900 K": 3.9e+16}, "fermi_level_below_the_valence_band_top_eV": {"300 K": [-0.12, -0.06, 0.0, 0.12], "600 K": [-0.31, -0.19, -0.06, 0.09], "900 K": [-0.51, -0.33, -0.15, 0.06]}, "conductivity_mass_in_electron_masses": {"300 K": [0.54, 0.54, 0.56, 0.72], "600 K": [0.68, 0.68, 0.7, 0.84], "900 K": [0.83, 0.83, 0.84, 0.97]}, "seebeck_mass_in_electron_masses": {"300 K": [2.6, 2.6, 2.6, 2.2], "600 K": [2.4, 2.4, 2.4, 2.3], "900 K": [2.3, 2.3, 2.3, 2.3]}, "highest_power_factor_over_relaxation_time_1e10_W_per_m_K2_s": {"300 K": 29, "600 K": 55, "900 K": 76}, "doping_at_that_power_factor_per_cm3": {"300 K": 2e+20, "600 K": 5e+20, "900 K": 8e+20}, "seebeck_coefficient_at_that_power_factor_microvolt_per_K": {"300 K": 163, "600 K": 172, "900 K": 176}, "gap_of_these_bands_eV": 1.36}, "structure": {"cell": {"a": 2.89, "c": 12.245}, "sites": [["Ag", "1a", 0, 0, 0], ["Au", "1d", "1/3", "2/3", 0.5], ["Al", "2i", "2/3", "1/3", 0.2501], ["O", "2g", 0, 0, 0.1723], ["O", "2h", "1/3", "2/3", 0.3273]], "relaxed_in": "r²SCAN", "starting_structure": "a calculated one from the Open Quantum Materials Database"}, "ground_state": {"method": "r²SCAN", "program": "dft", "energy_above_hull_meV_per_atom": 11, "magnetic_order": "none"}, "notes_on_the_results": {"notes": ["The bands are r²SCAN's, corrected by a fit to HSE06's own levels at 47 k-points. Near the edges the fit misses a point that is left out of it by about 1 meV, on average.", "The bands have a gap of 1.36 eV, against a gap of 0.64 eV in r²SCAN with spin–orbit coupling.", "The sums count the calculated bands' states within 1.2 eV of the band edges, with BoltzTraP2's limit on the Fermi function's argument (fd._FD_XMAX) set to 60. For the second set, our script finds the mean squared velocity at each energy in bins of 0.005 meV, on up to eight randomly shifted k-meshes.", "BoltzTraP2 interpolated the bands from 458 k-points that symmetry leaves distinct, and misses further points near the edges by about 1 meV. The crystal's lattice planes lie up to 12.2 Å apart, so each k-point near a band edge was put on a line of 12 across the zone, at right angles to those planes. As a check, the sums were repeated with lines of half as many, and with a Fourier series that is smoother from one line to the next, each time with other random shifts. That changes the given tables of Seebeck coefficients and conductivities by 1% or less, with a coefficient's size taken as at least 86 μV/K and at most 500. The values along an axis are null wherever it conducts under 2% as well as the best, since the fit's errors of a few meV can exceed the bands' own dispersion along it.", "At 900 K and light doping, the undoped crystal's own electrons and holes shrink the second set's values. Those values then hang on the gap.", "The undoped values hang on the gap, and the coefficient above all on the assumption that electrons and holes have the same relaxation time. At 900 K they hold only for a perfect crystal, since a real one's defects can outnumber so few carriers. At 300 and 600 K so few carriers cross the gap that they aren't given.", "The values without an axis are for grains of all orientations side by side. It can conduct under 5% as well along c as it does at best, so the coefficient there is of little use, and a few carriers of the other sign can set it."]}, "run_times": {"this_property": ["r²SCAN+SOC single point with band energies, 3 runs (8 atoms, 300 k-points): from 8 s (bands at 132 k-points) to 15 s (bands at 112 k-points) on 16 vCPUs, summing to 33 s.", "r²SCAN+SOC single point with band energies, 3 runs (8 atoms, 300 k-points): from 21 s (bands at 4 k-points) to 37 s (bands at 22 k-points) on 4 vCPUs (Intel Xeon), summing to 89 s.", "Gaussian-process model of a hybrid's correction to the bands, 3 runs: 1 to 2 s each on 4 vCPUs (AMD EPYC), summing to 5 s.", "HSE06+SOC single point with band energies, 2 runs (8 atoms, 98 k-points, light settings): 43 s (bands at 18 k-points) and 1.9 min (bands at 13 k-points) on 16 vCPUs.", "r²SCAN+SOC single point with band energies (8 atoms, 300 k-points, bands at 196 k-points): 63 s on 16 vCPUs (Intel Xeon).", "BoltzTraP2, band interpolation and Boltzmann transport, 3 runs (8 atoms, 6 bands): from 21 s (365 irreducible k-points) to 23 s (458 irreducible k-points) on 4 vCPUs (AMD EPYC), summing to 67 s.", "Together these used 77 vCPU-minutes."]}}